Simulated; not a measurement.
{"formula": "TiNb2Zn", "space_group": "P4/mmm", "property": "plasma frequency and Fermi velocity", "method": {"name": "r²SCAN", "program": "The DFT code and BoltzTraP2 26.3.1", "known_error": "In our tests on 28 metals, its plasma frequencies missed the measured ones by 13% in the median and were mostly too high, most of all in the magnets Fe and FeSn, at 1.7 and 2.6 times the measured."}, "notes": ["BoltzTraP2 interpolated the bands from 675 irreducible k-points. The sums over the Fermi surface are at 300 K, without spin–orbit coupling. The plasma frequency is Drude's, unscreened. All electrons are taken to have one mean free path λ, which isn't calculated. Correlations that make electrons heavier are left out."], "structure": {"cell": {"a": 3.906, "c": 4.36}, "sites": [["Ti", "1a", 0, 0, 0], ["Nb", "2e", 0, 0.5, 0.5], ["Zn", "1c", 0.5, 0.5, 0]], "relaxed_in": "r²SCAN", "starting_structure": "a calculated one from the Alexandria database"}, "values": {"plasma_frequency_eV": 4.32, "rms_fermi_velocity_1e5_m_per_s": 3.69, "resistivity_times_mean_free_path_1e-16_ohm_m2": 10.6, "lowest_plasma_frequency_eV": 4.17, "highest_plasma_frequency_eV": 4.39, "resistivity_times_mean_free_path_along_best_axis_1e-16_ohm_m2": 10.5, "resistivity_times_mean_free_path_along_worst_axis_1e-16_ohm_m2": 10.8}, "ground_state": {"method": "r²SCAN", "program": "dft", "energy_above_hull_meV_per_atom": 62, "magnetic_order": "none"}, "notes_on_the_results": {"notes": ["The plasma frequency is 4.39 eV in the ab plane and 4.17 along c, with a root mean square of 4.32. On their own k-mesh, these sums have 0.87 states per eV and atom at the Fermi level.", "The resistivity times λ is 10.5 × 10⁻¹⁶ Ω m² in the ab plane and 10.8 along c, with a harmonic mean of 10.6."]}, "run_times": {"this_property": ["r²SCAN single point with band energies, 5 runs (4 atoms, 600 k-points): from 10 s (bands at 112 k-points) to 15 s (bands at 675 k-points) on 4 vCPUs, summing to 59 s.", "BoltzTraP2, band interpolation and Boltzmann transport, 3 runs (4 atoms): from 4 s (5 bands, 112 irreducible k-points) to 9 s (6 bands, 675 irreducible k-points) on 4 vCPUs (Intel Xeon), summing to 18 s.", "Together these used 5.1 vCPU-minutes."]}}